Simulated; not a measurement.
{"formula": "TiSiO4", "space_group": "F-43m", "property": "large polarons", "method": {"name": "r²SCAN, by Fröhlich's model and Feynman's solution of it, from the band masses, the Born charges and the vibrations at Γ", "program": "dft", "known_error": "In our tests on six simple semiconductors and halides, the electrons' coupling lay within 20% of the value that follows from measurements in five (listed by Devreese, arXiv:cond-mat/0004497) and was half of it in CuCl (whose measured phonon we took from memory), and holes, edges of d or f bands and compounds of Pb, Bi or Po weren't tested."}, "notes": ["Masses are in electron masses, at the polar phonons' energy from each band edge, and α is the Fröhlich coupling. The model leaves out short-range forces, which can trap a carrier whatever its α.", "The remaining notes are on the crystal's structure and ground state.", "In a wide-gap oxide of Ti, V, Nb, Ta, Mo or W, the gap in r²SCAN is typically 0 to 15% below the measured edge of absorption, by our tests."], "caution": "Some of these results are doubtful; see the notes after them.", "structure": {"cell": {"a": 7.89}, "sites": [["Ti", "4a", 0, 0, 0], ["Si", "4c", 0.25, 0.25, 0.25], ["O", "16e", 0.1316, 0.1316, 0.1316]], "relaxed_in": "r²SCAN", "starting_structure": "a calculated one from the Alexandria database"}, "values": {"electron_frohlich_coupling": null, "electron_polaron_binding_meV": null, "electron_polaron_mass_m_e": null, "hole_frohlich_coupling": null, "hole_polaron_binding_meV": null, "hole_polaron_mass_m_e": null, "mean_longitudinal_polar_phonon_meV": null}, "ground_state": {"method": "r²SCAN", "program": "dft", "energy_above_hull_meV_per_atom": 85, "magnetic_order": "none"}, "notes_on_the_results": {"notes": ["A vibration at Γ is too near zero to tell whether the crystal would distort. It lies at 14i cm⁻¹, and its kinetic energy is 100% O.", "ε∞ is 2.46. What follows is for the undistorted crystal, and leaves out any vibration that stays imaginary with the long wave's own field. By the others, 1/ε∞ − 1/ε₀, as a mean over directions, is 0.194. The longitudinal polar modes that screen most lie between 52 and 141 meV. Of all this, only ε∞ counts as a value.", "Electrons, at X: the conductivity mass is 4.0, and α uses ⟨√m⟩² = 4.4. Summed over the polar modes, α is 4.70, and with a mean phonon of 106 meV the length √(ħ/2mω) is 2.9 Å. The polaron is bound by 534 meV, and its mass is 14. The polaron's binding and mass are unsure, and α is rough, since the length is too short for a model that treats the crystal as a continuum. None of these numbers for the electrons counts as a value, since the crystal may distort, and since their band is so far from a parabola that the fitted conductivity mass may be far too light.", "Holes, at L: the conductivity mass is 1.9, and α uses ⟨√m⟩² = 2.4. Summed over the polar modes, α is 3.47, and with a mean phonon of 106 meV the length √(ħ/2mω) is 3.9 Å. The polaron is bound by 387 meV, and its mass is 7.1. With the band's anisotropy, the coupling is taken to add to the polaron's mass as α = 4.95 would in a round band. By direction and band, the masses run from about 1.2 to 24 or more, so one mass stands for them only roughly. So heavy a carrier, with so short a length, may really be a small polaron, which this model doesn't describe. None of these numbers for the holes counts as a value, since the crystal may distort, and since in r²SCAN another valley at Γ, or a flat stretch of the band, lies within 0.05 eV of their edge, and the model leaves that out."]}, "run_times": {"this_property": ["r²SCAN DFPT Γ-point phonons, permittivity and Born charges with their ground state (6 atoms, 4×4×4 k-mesh, further k-points of its own for the field's response): 20 s on 4 vCPUs (AMD EPYC).", "r²SCAN single point with band energies, 4 runs (6 atoms, 4×4×4 k-mesh): from 4 s (bands at 2 k-points) to 9 s (bands at 56 k-points) on 4 vCPUs (AMD EPYC), summing to 26 s.", "Together these used 3.1 vCPU-minutes."]}}